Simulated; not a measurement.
{"formula": "PbMoO4", "space_group": "I4_1/a", "property": "the elastic constants, and the bulk, shear and Young's moduli", "method": {"name": "small strains, starting from the crystal as relaxed in rVV10", "program": "VASP 6.6.1", "run_in": "rVV10", "as_run": ["VASP strained the relaxed crystal, in rVV10."], "in_general": "The cell is strained slightly along each independent direction, its atoms are relaxed, and the elastic constants are read from the stresses, in the ground state's own method and magnetic order. The moduli are Hill's means for a dense polycrystal at 0 K. They say how a perfect crystal gives at first, and nothing of when it yields or breaks. Our DFT code, VASP or ABINIT gives the forces and stresses, and our own scripts fit the constants to them. Outside our DFT code they also relax the atoms, and they correct VASP's stress for its cutoff."}, "notes": ["VASP strained the relaxed crystal, in rVV10."], "values": {"bulk_modulus_in_GPa": 74, "shear_modulus_in_GPa": 27, "Young's_modulus_in_GPa": 72}, "structure": {"origin_choice": 2, "cell": {"a": 5.499, "c": 12.199}, "sites": [["Pb", "4a", 0, 0.25, 0.125], ["Mo", "4b", 0, 0.25, 0.625], ["O", "16f", 0.1396, 0.0156, 0.7065]], "relaxed_in": "rVV10", "starting_structure": "a measured one from the Crystallography Open Database"}, "notes_on_the_results": {"notes": ["Elastic constants in GPa (atoms relaxed under strains of about 1%, x along a and y in the plane of a and b): C₁₁ = 111, C₁₂ = 68.8, C₁₃ = 54.7, C₃₃ = 96.3, C₄₄ = 27.2, C₆₆ = 40.5, C₁₆ = −11.8.", "A polycrystal, by Hill's mean: bulk modulus 74.4 GPa, shear modulus 26.7 GPa, Young's modulus 71.6 GPa, Poisson's ratio 0.34."]}, "run_times": {"this_calculation": ["The learned potential PET-OMat, finite-difference Hessian to precondition DFT's relaxation, 5 runs (12 atoms): 10 to 11 s each on 4 vCPUs (AMD EPYC), summing to 54 s.", "VASP, rVV10 relaxation in a fixed cell for the elastic constants, 5 runs (12 atoms, 128 k-points): from 80 s (1 step) to 16 min (5 steps) on 16 vCPUs, summing to 54 min.", "Together these used 15 vCPU-hours."]}}